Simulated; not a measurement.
{"formula": "CrZrTaO6", "space_group": "P4_2nm", "property": "band gap", "method": {"name": "HSE06, without phonons or spin–orbit coupling, but for the values that name the coupling", "program": "dft", "known_error": "In our tests on 44 magnetic insulators of 3d metals, HSE06 missed the measured gap, mostly an edge of absorption, by 0.7 eV on average, and was usually too wide."}, "notes": ["Whether the gap is direct is judged in the zone of the magnetic cell, which is twice as large as the crystal's primitive cell and folds its bands.", "Excitations within a partly filled d shell can absorb light far below this gap.", "That is with the moments along c, and is only an estimate, since a magnet's band edges may be other states in the two methods.", "The remaining notes are on the crystal's structure and ground state.", "r²SCAN+U can choose the wrong magnetic order, or give one to a crystal that really has none."], "structure": {"cell": {"a": 4.723, "c": 9.304}, "sites": [["Cr", "2a", 0, 0, 0], ["Zr", "2a", 0, 0, 0.3306], ["Ta", "2a", 0, 0, 0.6658], ["O", "4c", 0.1876, 0.1876, 0.833], ["O", "4c", 0.1988, 0.1988, 0.5095], ["O", "4c", 0.2008, 0.2008, 0.161]], "relaxed_in": "r²SCAN+U (U = 1 eV on Cr)", "starting_structure": "a calculated one from the Alexandria database"}, "values": {"band_gap_eV": 4.04, "gap_type": "indirect", "least_direct_gap_eV": 4.2, "band_gap_with_spin_orbit_eV": 4.04, "sizes_of_the_largest_moments_within_atomic_spheres_μB": {"Cr": 2.48}}, "ground_state": {"method": "r²SCAN+U", "program": "dft", "energy_above_hull_meV_per_atom": 32, "band_gap_eV": 2.67, "band_gap_with_spin_orbit_eV": 2.66, "magnetic_order": "antiferromagnetic"}, "notes_on_the_results": {"notes": ["Spin–orbit coupling doesn't change the gap in r²SCAN+U on this structure, and so is taken not to change HSE06's."]}, "run_times": {"this_property": ["HSE06 single point with band energies (36 atoms, 45 k-points, bands at 9 k-points, spin-polarised): 2.4 min on 32 vCPUs (AMD EPYC)."]}}